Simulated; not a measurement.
{"formula": "BaCaO2", "space_group": "Pnma", "property": "point defect", "of": {"defect": "N on O's site", "site": ["O", "4c", 0.2158, 0.25, 0.4817]}, "method": {"name": "r²SCAN supercell at one k-point, searched from several starting structures in PBEsol, relaxed in VASP, given its energies by single points in our DFT code, corrected for its size, and set against HSE06's band edges", "program": "VASP 6.6.1 for the supercells' structures, with our DFT code for their energies, our DFT code for the band edges and the permittivity, and pydefect 0.10.1 for the correction", "known_error": "Twenty-four acceptors' levels were 0.26 eV from measured ones on average, and mostly too deep; formation energies were 0.5 eV off for Schottky and Frenkel pairs, nearly all in halides, and a like calculation of neutral oxygen vacancies was 0.8 eV off. All those tests but the oxygen vacancies' had VASP's energies for the supercells, and not our DFT code's. The cells weren't relaxed again in our DFT code, which would usually change the energies only slightly. A capture's relaxation and emission peak are more sensitive to that."}, "notes": ["The remaining notes are on the crystal's structure and ground state.", "The gap in r²SCAN is typically 20 to 30% too narrow, by our tests."], "caution": "Some of these results are doubtful; see the notes after them.", "values": {"host_band_gap_eV": 4.27, "stable_charges": null, "transition_levels": [{"charges": "+3/+2", "above_valence_band_eV": null, "below_conduction_band_eV": null}, {"charges": "+2/+1", "above_valence_band_eV": null, "below_conduction_band_eV": null}, {"charges": "+1/0", "above_valence_band_eV": null, "below_conduction_band_eV": null}, {"charges": "0/-1", "above_valence_band_eV": 2.15, "below_conduction_band_eV": 2.12}], "formation_energy_with_fermi_level_at_valence_band_top_eV": {"+3": null, "+2": null, "+1": null, "0": 1.32, "-1": 3.47}, "formation_energy_with_fermi_level_in_mid_gap_eV": 1.32, "growth_for_these_energies": {"favours_the_defect": "most", "chemical_potentials_from_elements_at_0_K_eV": {"N": -1.03, "O": -5.13}, "in_equilibrium_with": ["the phases into which the crystal would decompose, in its place", "N₂ gas at 1000 K and 1 bar", "solid BaO from the Materials Project", "solid Ba₁₂N₇ from our own calculations"]}, "unpaired_electrons": {"+3": null, "+2": null, "+1": 0, "0": 1, "-1": 0}, "capture_of_a_carrier": {"charge_before": -1, "captures": "hole", "zero_phonon_line_eV": 2.15, "relaxation_energy_eV": 0.72, "mean_phonon_energy_meV": 46, "huang_rhys_factor": 15.4, "classical_barrier_to_nonradiative_capture_eV": 0.72, "emission_peak_if_radiative_eV": 1.44, "emission_width_at_300_K_eV": 0.51}}, "structure": {"cell": {"a": 6.256, "b": 3.713, "c": 12.127}, "sites": [["Ba", "4c", 0.0896, 0.25, 0.1421], ["Ca", "4c", 0.413, 0.25, 0.8926], ["O", "4c", 0.1561, 0.25, 0.752], ["O", "4c", 0.2158, 0.25, 0.4817]], "relaxed_in": "r²SCAN", "starting_structure": "a calculated one from the Materials Project"}, "ground_state": {"method": "r²SCAN", "program": "our DFT code", "energy_above_hull_meV_per_atom": 59, "magnetic_order": "none"}, "notes_on_the_results": {"notes": ["Charges from +3 to −1 were calculated, in a supercell of 64 atoms whose images lie 9.7 Å apart. There, at one mean-value k-point, away from Γ, VASP relaxed 20 defect structures with PBEsol, and then, with r²SCAN, the best at each charge that the defect held. A relaxation stops, often at its first step in the second functional, once it is predicted to gain under 4 meV more in the first or 8 meV in the second, and that gain is counted. One that runs out of steps may have up to 50 meV left. The size correction (after Kumagai and Oba) uses a static permittivity of 15.0 to 18.8 by axis. Of two sites it is on the one that is lowest at a charge of −1, by 0.24 eV in PBEsol. Its other charges were started only there, and on another site its levels may differ.", "Aligned by the mean electrostatic potential, HSE06's valence-band top lies 0.72 eV below r²SCAN's, and its conduction-band bottom 0.33 eV above r²SCAN's, whose gap is 3.22 eV with the supercell's settings. Unless it is said below, a deep level stays put while those edges move, so its depth changes by that edge's shift.", "The formation energies and levels are from single points in our DFT code with r²SCAN, at the same k-point, on the structures that VASP relaxed: the perfect cell's and the defect's at charges of +3, +2, +1, 0 and −1. The elements' energies are our DFT code's too, as the chemical potentials are. The structures, the spins, the orbitals that decide which states count and the relaxation that follows a capture are VASP's. So are r²SCAN's own gap and band edges above, and the energy by which the perfect crystal traps a carrier, which therefore compares only roughly with the energies here.", "At a charge of −1, it has 3 Ca at 2.33 to 2.44 Å and 3 Ba at 2.69 to 2.89 Å, where O had 3 Ca at 2.29 to 2.43 Å and 3 Ba at 2.78 to 2.95 Å. At a charge of 0, with one unpaired electron and 81% of the atoms' spin on one N, it has 3 Ca at 2.41 to 2.54 Å and 3 Ba at 2.73 to 2.97 Å, where O had 3 Ca at 2.29 to 2.43 Å and 3 Ba at 2.78 to 2.95 Å. At a charge of +2, with one unpaired electron and 91% of the atoms' spin on one N and one O, it has 1 O at 1.37 Å, 1 Ca at 2.53 Å and 2 Ba at 2.96 Å, where O had 3 Ca at 2.29 to 2.43 Å and 3 Ba at 2.78 to 2.95 Å (of which 1 Ba is now 3.12 Å away and 2 Ca are now 2.51 Å away), and lies 0.3 Å off the site, and one O atom has moved 1.6 Å towards the defect's site. At a charge of +3, with two unpaired electrons and 90% of the atoms' spin on one N and one O, it has 1 O at 1.27 Å and 2 Ba at 3.13 Å, where O had 3 Ca at 2.29 to 2.43 Å and 3 Ba at 2.78 to 2.95 Å (of which 1 Ba is now 3.01 Å away and 3 Ca are now 2.54 to 2.74 Å away), and one O atom has moved 1.9 Å towards the defect's site.", "These energies put the crystal 59 meV per atom above its competing phases of other formulas, so it is taken as level with them, which narrows the chemical potentials' range or fixes them.", "At a charge of −1 the defect can capture a hole from the valence-band top, which frees 2.15 eV. The atoms then move, by 2.1 amu^½ Å in mass-weighted distance, and give 0.72 eV to phonons, so the emission peaks at 1.44 eV. Of that relaxation, 0.37 eV is the correction for the cell's size, mostly for the ions' polarisation beyond it. The motion and its forces are only those within the cell. By the forces that set off that motion, the phonons' mean energy is 46 meV, and so the Huang–Rhys factor is 15. That makes the band 0.43 eV wide at half its height in the cold, and 0.51 eV at 300 K. The two states' parabolas cross 0.72 eV up, which is the classical barrier to capture without light. Any error in HSE06's gap passes into these energies. Stiff modes rule the phonons' mean energy, so the Huang–Rhys factor is a lower bound. The hole is taken from its band's edge, though by this method it first traps itself in this crystal, by 0.44 eV, which would lower the zero-phonon line by as much. In our tests in GaN, this method's emission peaks were 0.15 to 0.9 eV too low.", "The closed shell at a charge of +1 came out unstable beside a stable open one, from whose structure it wasn't started. So a lower form or spin of it may have been missed, and its energy and levels aren't settled.", "These numbers aren't settled, and are only for information. With the Fermi level at the valence-band top, the formation energy came out at 0.52 eV at a charge of +1.", "N₂ and O₂ are taken as no richer than at 1000 K and 1 bar, and all else is at 0 K. With the Fermi level near enough to the valence-band top, or less than 0.80 eV below the conduction-band bottom, its energy is below zero, so it would form until it had pushed the Fermi level back. No growth is in equilibrium with so unstable a crystal. Its own atoms' chemical potentials are on average 0.06 eV higher than those that are used, and one element's may be many times that, which would shift the formation energies, but not the levels.", "Its structure at a charge of +1 isn't described here, and may differ by bonds that are broken or made. Each charge's spin was chosen at a k-point that splits degenerate levels, and in PBEsol unless another came close there, so a higher one may be the true one. Only the nearest neighbours are listed, so longer bonds may be left out. HSE06 often makes so wide a gap too narrow, by a few tenths of an eV or, in the widest, by over 2 eV, so levels may lie further from one edge or both than is given, and one just inside the true gap may be missed. The edges' error also passes into the formation energies of charged states, and of those with a shallow or localised carrier.", "With two or more holes, this defect may have a lower structure than the search found, since the atoms around it can then bond or move in more ways than were tried. So the values that this is likeliest to change aren't given, and the others are for the structures that were found."]}, "run_times": {"this_property": ["Our DFT code, r²SCAN single point (16 atoms, 30 k-points): 11 s on 4 vCPUs (AMD EPYC).", "Our DFT code, HSE06 single point with band energies (16 atoms, 30 k-points, bands at 1 k-point): 40 s on 16 vCPUs (AMD EPYC).", "Our DFT code, r²SCAN single point with band energies (16 atoms, 64 k-points, bands at 4 k-points): 14 s on 4 vCPUs (AMD EPYC).", "Our DFT code, r²SCAN DFPT Γ-point phonons, permittivity and Born charges with their ground state (16 atoms, 30 k-points, further k-points of its own for the field's response): 34 s on 16 vCPUs (AMD EPYC).", "pydefect, finite-size charge corrections, 22 runs: 2 to 4 s each on 4 vCPUs (AMD EPYC), summing to 65 s.", "Our DFT code, r²SCAN single point, 6 runs (64 atoms, 1 k-point): from 17 s to 54 s (spin-polarised) on 4 vCPUs (Intel Xeon), summing to 2.9 min.", "Its runs, timed or not, include those on the perfect crystal, and any on an element, but not those behind its hull of competing phases."]}}